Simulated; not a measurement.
{"formula": "Ta3S5", "space_group": "P1", "property": "Seebeck coefficient against doping and temperature", "of": {"carriers": "holes"}, "method": {"name": "Boltzmann equation at a constant relaxation time, on r²SCAN's bands with spin–orbit coupling", "program": "The DFT code and BoltzTraP2 26.3.1", "known_error": "In our tests on six undoped semimetals at 300 K, it had the wrong sign in four, and missed the measured coefficients by 9 to 177 μV/K. In later tests with the DFT code on ScAs and WSi₂, whose bands overlap by over 1 eV, it had the right signs, and missed their small coefficients by up to 7 μV/K. Our only test on a doped crystal whose bands overlap by over 0.1 eV in r²SCAN was Cu₃SbSe₄, which is really a semiconductor, and there it missed measured coefficients by up to 340 μV/K."}, "notes": ["BoltzTraP2 interpolated the bands from 557 k-points that symmetry leaves distinct, and misses further points near the edges by about 3 meV.", "Each mass is that of one parabolic band with as many holes and the same conductivity or Seebeck coefficient. Those are of the holes alone, and count the undoped crystal's own among them.", "The values without an axis are for grains of all orientations side by side. In so low a symmetry the axes are the conductivity's principal ones, which are found anew at each doping and temperature.", "While one sign of carrier conducts, the coefficient depends on how the relaxation time changes with energy, and not on its length. The second set of values has scattering in proportion to the density of states, which in doped crystals missed measurements by more, nearly always falling short, and sometimes had the wrong sign. Among undoped semimetals it had the measured sign in CoSi, NbP, NbAs, TaAs and ScAs, but on r²SCAN's bands not in Fe₂VAl.", "Doping only moves the Fermi level in the static crystal's bands, which is crude at 10²¹ per cm³. Phonon drag and polarons are left out, and whether the crystal can be so doped or so heated isn't calculated."], "caution": "Some of these results are doubtful; see the notes after them.", "structure": {"cell": {"a": 5.796, "b": 7.132, "c": 7.891, "alpha": 108.34, "beta": 97.19, "gamma": 105.59}, "sites": [["Ta", "1a", 0, 0, 0], ["Ta", "1a", 0.0739, 0.3143, 0.78], ["Ta", "1a", 0.1974, 0.3949, 0.3997], ["Ta", "1a", 0.4051, 0.7927, 0.7963], ["Ta", "1a", 0.5998, 0.1948, 0.1924], ["Ta", "1a", 0.8027, 0.5905, 0.5953], ["S", "1a", 0.0356, 0.6508, 0.91], ["S", "1a", 0.1034, 0.9507, 0.6907], ["S", "1a", 0.2348, 0.0425, 0.2973], ["S", "1a", 0.303, 0.3566, 0.093], ["S", "1a", 0.451, 0.4371, 0.7016], ["S", "1a", 0.5007, 0.7469, 0.4939], ["S", "1a", 0.6341, 0.8428, 0.0991], ["S", "1a", 0.7022, 0.1538, 0.8893], ["S", "1a", 0.8192, 0.2231, 0.4875], ["S", "1a", 0.9029, 0.5516, 0.2956]], "relaxed_in": "r²SCAN", "starting_structure": "a guess, made by putting other elements into another crystal's structure, and relaxing or resizing it with learned potentials"}, "values": {"net_doping_per_cm3": [1e+18, 1e+19, 1e+20, 1e+21], "seebeck_coefficient_microvolt_per_K": {"300 K": [6, 14, 61, 32], "600 K": [23, 27, 59, 61], "900 K": [47, 49, 65, 83]}, "seebeck_coefficient_with_scattering_by_density_of_states_microvolt_per_K": {"300 K": [26, 26, 29, 8], "600 K": [42, 42, 42, 16], "900 K": [51, 51, 50, 25]}, "seebeck_coefficient_by_axis_microvolt_per_K": {"best conducting": {"300 K": [19, 26, 67, 39], "600 K": [37, 42, 78, 74], "900 K": [70, 72, 90, 100]}, "second": {"300 K": [-17, -9, 60, 23], "600 K": [10, 13, 47, 49], "900 K": [34, 35, 50, 69]}, "third": {"300 K": [16, 22, 50, 20], "600 K": [14, 16, 39, 37], "900 K": [15, 16, 28, 45]}}, "conductivity_over_relaxation_time_1e18_per_ohm_m_s": {"300 K": [4.9, 4.9, 6.5, 30], "600 K": [8.1, 8.1, 8.9, 29], "900 K": [12, 12, 12, 28]}, "conductivity_over_relaxation_time_by_axis_1e18_per_ohm_m_s": {"best conducting": {"300 K": [6.1, 6.1, 8.5, 50], "600 K": [11, 11, 12, 49], "900 K": [17, 17, 18, 47]}, "second": {"300 K": [4.9, 4.8, 5.9, 25], "600 K": [8.0, 8.0, 8.6, 24], "900 K": [11, 11, 12, 23]}, "third": {"300 K": [3.8, 3.9, 5.0, 14], "600 K": [5.7, 5.7, 6.1, 13], "900 K": [7.4, 7.4, 7.6, 12]}}, "undoped_seebeck_coefficient_microvolt_per_K": {"300 K": 6, "600 K": 22, "900 K": 47}, "undoped_seebeck_coefficient_with_scattering_by_density_of_states_microvolt_per_K": {"300 K": 26, "600 K": 42, "900 K": 52}, "undoped_seebeck_coefficient_by_axis_microvolt_per_K": {"best conducting": {"300 K": 18, "600 K": 37, "900 K": 70}, "second": {"300 K": -18, "600 K": 10, "900 K": 34}, "third": {"300 K": 16, "600 K": 13, "900 K": 15}}, "undoped_conductivity_over_relaxation_time_1e18_per_ohm_m_s": {"300 K": 4.9, "600 K": 8.1, "900 K": 12}, "undoped_conductivity_over_relaxation_time_by_axis_1e18_per_ohm_m_s": {"best conducting": {"300 K": 6.0, "600 K": 11, "900 K": 17}, "second": {"300 K": 4.9, "600 K": 8.0, "900 K": 11}, "third": {"300 K": 3.8, "600 K": 5.7, "900 K": 7.4}}, "undoped_carriers_of_each_sign_per_cm3": {"300 K": 4.7e+19, "600 K": 1.1e+20, "900 K": 2.2e+20}, "fermi_level_below_the_valence_band_top_eV": {"300 K": [0.09, 0.09, 0.14, 0.36], "600 K": [0.1, 0.11, 0.14, 0.35], "900 K": [0.12, 0.12, 0.14, 0.33]}, "conductivity_mass_in_electron_masses": {"300 K": [0.45, 0.46, 0.53, 0.95], "600 K": [0.62, 0.62, 0.66, 0.99], "900 K": [0.78, 0.78, 0.8, 1.1]}, "seebeck_mass_in_electron_masses": {"300 K": [0.6, 0.62, 0.74, 1.1], "600 K": [0.8, 0.8, 0.84, 1.1], "900 K": [0.93, 0.93, 0.95, 1.1]}, "highest_power_factor_over_relaxation_time_1e10_W_per_m_K2_s": {"300 K": 4.0, "600 K": 12, "900 K": 19}, "doping_at_that_power_factor_per_cm3": {"300 K": 4e+20, "600 K": 6e+20, "900 K": 1e+21}, "seebeck_coefficient_at_that_power_factor_microvolt_per_K": {"300 K": 52, "600 K": 77, "900 K": 84}, "overlap_of_these_bands_eV": 0.14}, "ground_state": {"method": "r²SCAN", "program": "dft", "energy_above_hull_meV_per_atom": 0, "magnetic_order": "none"}, "notes_on_the_results": {"notes": ["The undoped crystal's own electrons and holes change the coefficient by 10 μV/K or more up to 10²⁰ per cm³ at 300 K, up to 10²⁰ at 600 K and up to 10²⁰ at 900 K, and the second set's often at heavier doping and lower temperature too. Those values hang on the overlap, and on giving electrons and holes the same relaxation time. r²SCAN can close a real gap. HSE06 gives these bands no gap.", "The bands have an overlap of 0.14 eV, against an overlap of 0.10 eV without spin–orbit coupling. A narrow gap or an overlap can change much with the method, and these results with it.", "Within 0.3 eV of their top, the valence bands have maxima at a point near k = (0.06, 0.28, −0.35) (2 valleys, with one spin), at a point near k = (0.04, 0.27, −0.27) (2 valleys, with one spin, 0.09 eV lower) and at a point near k = (0.01, −0.02, 0.35) (2 valleys, with one spin, 0.22 eV lower). Here k is in the reciprocal axes of the conventional cell. Valleys with a barrier of under 15 meV between them count as one. Where the coupling parts the spins, a valley that is named for a point may lie beside it.", "If the real crystal has a gap, even HSE06 may leave it too narrow or closed, since the structure was relaxed without one, which can move the bonds that set it.", "The undoped values hang on the overlap, and the coefficient above all on the assumption that electrons and holes have the same relaxation time.", "The highest power factor is sought among the dopings of 10¹⁷ to 10²¹ per cm³ that give the coefficient the carriers' own sign, and leave the Fermi level within 0.5 eV of the overlap. At 300, 600 and 900 K its coefficient is under 100 μV/K in size, so the carriers' own conduction of heat would leave a poor thermoelectric.", "The remaining notes are on the crystal's structure and ground state.", "The ground state's bands, in r²SCAN, touch or overlap only slightly, and that functional can close a real gap."]}, "run_times": {"this_property": ["r²SCAN+SOC single point with band energies, 3 runs (16 atoms, 210 k-points): from 2.1 min (bands at 82 k-points) to 3.9 min (bands at 240 k-points) on 16 vCPUs (AMD EPYC), summing to 9.8 min.", "BoltzTraP2, band interpolation and Boltzmann transport (16 atoms, 20 bands, 557 irreducible k-points): 9 s on 4 vCPUs (AMD EPYC).", "BoltzTraP2, band interpolation and search for valleys (16 atoms, 20 bands, 557 irreducible k-points): 6 s on 4 vCPUs (AMD EPYC).", "Together these used 2.6 vCPU-hours."]}}